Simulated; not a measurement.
{"formula": "GdYbAg2", "space_group": "Fm-3m", "property": "plasma frequency and Fermi velocity", "method": {"name": "r²SCAN", "program": "The DFT code and BoltzTraP2 26.3.1", "known_error": "In our tests on 28 metals, its plasma frequencies missed the measured ones by 13% in the median and were mostly too high, most of all in the magnets Fe and FeSn, at 1.7 and 2.6 times the measured."}, "notes": ["BoltzTraP2 interpolated the bands from 686 irreducible k-points. The sums over the Fermi surface are at 300 K, without spin–orbit coupling. The plasma frequency is Drude's, unscreened. All electrons are taken to have one mean free path λ, which isn't calculated. Correlations that make electrons heavier are left out.", "These are the figures of the magnetic order that is given, and can change much with that order.", "The remaining notes are on the crystal's structure and ground state.", "r²SCAN binds trivalent Yb too weakly, by about 0.6 eV for each Yb atom beyond its usual error, and divalent YbCl₂ by 0.4, in our tests against measurement. It also puts Yb's filled 4f levels too high, which narrows the gap of a compound of divalent Yb or closes it.", "r²SCAN can choose the wrong magnetic order in a metal."], "caution": "The crystal's structure or ground state is in some doubt; see the notes after the results.", "values": {"plasma_frequency_eV": 4.34, "rms_fermi_velocity_1e5_m_per_s": 4.28, "resistivity_times_mean_free_path_1e-16_ohm_m2": 12.0}, "structure": {"cell": {"a": 7.268}, "sites": [["Gd", "4a", 0, 0, 0], ["Yb", "4b", 0.5, 0.5, 0.5], ["Ag", "8c", 0.25, 0.25, 0.25]], "relaxed_in": "r²SCAN", "starting_structure": "a calculated one from the Alexandria database"}, "ground_state": {"method": "r²SCAN", "program": "dft", "energy_above_hull_meV_per_atom": 0, "magnetic_order": "antiferromagnetic"}, "notes_on_the_results": {"notes": ["On their own k-mesh, these sums have 0.94 states per eV and atom at the Fermi level.", "The remaining notes are on the crystal's structure and ground state.", "In its magnetic order, a distortion strains the crystal by up to 0.5%, which is averaged out in the structure that is given.", "Spin–orbit coupling takes the ground state's density of states at the Fermi level from 0.98 to 1.44 per eV per atom. So large a change may come from a sharp peak, and is then unreliable."]}, "run_times": {"this_property": ["r²SCAN single point with band energies, 8 runs (8 atoms, 1,372 k-points, spin-polarised): from 37 s (bands at 50 k-points) to 72 s (bands at 320 k-points) on 16 vCPUs (Intel Xeon), summing to 7.6 min.", "BoltzTraP2, band interpolation and Boltzmann transport, 4 runs (8 atoms, 38 bands): from 8 s (50 irreducible k-points) to 17 s (686 irreducible k-points) on 4 vCPUs, summing to 50 s.", "Together these used 2.1 vCPU-hours."]}}